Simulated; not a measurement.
{"formula": "FePd12Ga3", "space_group": "P4/mmm", "property": "orbital make-up of the electronic states", "method": {"name": "r²SCAN, with Löwdin's projections of the states", "program": "our DFT code", "known_error": "In our tests on 61 crystals, our DFT code and VASP agreed within 0.05 eV on a centre and 1 point on a share nine times in ten, but another choice of orbitals often changes a share by 10 to 60% of itself, and typically moves a centre by 0.1 eV, or by 0.3 for an early metal's d and 0.7 for a metal's p."}, "notes": ["Our DFT code projects the states on free atoms' orbitals, made orthogonal by Löwdin's method, and our own script averages over energy, so counts and shares are approximate.", "A shell's centre is the mean energy of the middle 80% of its filled states, over all its element's atoms, and its marks are the means around their 10% and 90% points. Its count includes its share of the bonds, so a formally empty shell has one too.", "Energies are from the Fermi level, and states are counted down to −12 eV, or −17 for Ga 4s and Ga 4p. A shell may have gaps between its marks, so its centre is a mean and needn't be a level. Weight in a distant band can pull a mark far out, and the centre too.", "Densities of states are of both spins, and are converged to about 5%, except beside narrow peaks and in dips. Those at the Fermi level are averaged over about 0.1 eV, so beside a steep edge they take in its tail.", "The rest of the states lies in shells that aren't named, such as most elements' outer s, or in no orbital, as between the atoms. Most metals' empty p shells aren't projected on, so their neighbours' counts and shares take in part of that weight.", "The remaining notes are on the crystal's structure and ground state.", "r²SCAN puts the magnetic metals Cr, Fe and Co too low in energy beside many of their compounds, so one that has been made can seem unstable, most of all where that element is among its competing phases.", "r²SCAN can give a metal moments that are too large, or that the real one lacks, and can choose the wrong order."], "values": {"filled_shells": {"Fe 3d": {"electrons_per_atom": 6.3, "centre_eV": -4.03, "lower_mark_eV": -5.4, "upper_mark_eV": -1.3}, "Pd 4d": {"electrons_per_atom": 9.3, "centre_eV": -2.77, "lower_mark_eV": -4.8, "upper_mark_eV": -0.8}, "Ga 4s": {"electrons_per_atom": 1.2, "centre_eV": -6.46, "lower_mark_eV": -8.4, "upper_mark_eV": -0.7}, "Ga 4p": {"electrons_per_atom": 2.0, "centre_eV": -3.84, "lower_mark_eV": -5.8, "upper_mark_eV": -1.2}}, "states_at_the_fermi_level_per_eV_per_atom": 0.75, "mean_states_per_eV_per_atom_in_ranges_from_the_fermi_level": {"−1.5 to 0 eV": 1.2, "−0.3 to 0 eV": 0.96, "0 to 0.3 eV": 0.55, "0 to 1.5 eV": 0.41}, "shares_at_the_fermi_level_percent": {"Pd 4d": 75, "Ga 4s": 4, "Ga 4p": 4, "Fe 3d": 4, "the rest": 12}, "states_at_the_fermi_level_per_eV_per_atom_of_its_element": {"Fe 3d": 0.46, "Pd 4d": 0.76, "Ga 4s": 0.18, "Ga 4p": 0.16}}, "structure": {"cell": {"a": 3.896, "c": 15.38}, "sites": [["Fe", "1a", 0, 0, 0], ["Pd", "1c", 0.5, 0.5, 0], ["Pd", "1d", 0.5, 0.5, 0.5], ["Pd", "2h", 0.5, 0.5, 0.2481], ["Pd", "4i", 0, 0.5, 0.1226], ["Pd", "4i", 0, 0.5, 0.374], ["Ga", "1b", 0, 0, 0.5], ["Ga", "2g", 0, 0, 0.2513]], "relaxed_in": "r²SCAN", "starting_structure": "a calculated one from the Alexandria database"}, "ground_state": {"method": "r²SCAN", "program": "our DFT code", "energy_above_hull_meV_per_atom": 49, "magnetic_order": "antiferromagnetic"}, "notes_on_the_results": {"notes": ["Within 1.5 eV of the Fermi level the density of states, per eV and atom and averaged over about 0.1 eV, is highest (2.27) at the lower end of that range. Within 1.5 eV of the Fermi level it is lowest (0.23) at +1.45 eV."]}, "run_times": {"this_property": ["Our DFT code, r²SCAN single point with density of states (32 atoms, 243 k-points, 867-point k-mesh for the density of states, spin-polarised): 8.5 min on 16 vCPUs (Intel Xeon)."]}}